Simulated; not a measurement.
{"formula": "La2MnSbO7", "space_group": "Imma", "property": "band gap", "method": {"name": "HSE06, without phonons or spin–orbit coupling, but for the values that name the coupling", "program": "dft", "known_error": "In our tests on 44 magnetic insulators of 3d metals, HSE06 missed the measured gap, mostly an edge of absorption, by 0.7 eV on average, and was usually too wide."}, "notes": ["HSE06 can hold up moments and open a false gap in a compound that is really a metal, as many with one d electron or a mixed valence are.", "That is with the moments along c, and is only an estimate, since a magnet's band edges may be other states in the two methods.", "The remaining notes are on the crystal's structure and ground state.", "r²SCAN+U can choose the wrong magnetic order, or give one to a crystal that really has none."], "caution": "The crystal's structure or ground state is in some doubt; see the notes after the results.", "structure": {"cell": {"a": 7.314, "b": 7.611, "c": 10.661}, "sites": [["La", "4a", 0, 0, 0], ["La", "4c", 0.25, 0.25, 0.25], ["Mn", "4d", 0.25, 0.25, 0.75], ["Sb", "4b", 0, 0, 0.5], ["O", "4e", 0, 0.25, 0.1223], ["O", "4e", 0, 0.25, 0.4304], ["O", "4e", 0, 0.25, 0.822], ["O", "16j", 0.1986, 0.0387, 0.6237]], "relaxed_in": "r²SCAN+U (U = 1.7 eV on Mn)", "starting_structure": "a guess, made by putting other elements into another crystal's structure, and relaxing or resizing it with learned potentials"}, "values": {"band_gap_eV": 1.49, "gap_type": "direct", "valence_top_at": "Γ", "conduction_bottom_at": "Γ", "least_direct_gap_eV": 1.49, "band_gap_with_spin_orbit_eV": 1.49, "sizes_of_the_largest_moments_within_atomic_spheres_μB": {"Mn": 3.47}}, "ground_state": {"method": "r²SCAN+U", "program": "dft", "energy_above_hull_meV_per_atom": 28, "band_gap_eV": 0.2, "band_gap_with_spin_orbit_eV": 0.21, "magnetic_order": "ferromagnetic", "kind_of_order_is_decided_in_this_method": false}, "notes_on_the_results": {"notes": ["Both edges belong to the majority spin.", "Spin–orbit coupling doesn't change the gap in r²SCAN+U on this structure, and so is taken not to change HSE06's.", "The coupling changes the ground state's gap by at most a third, and on average narrows its direct gaps by under a third of the least one, so the bands are taken not to be inverted by it.", "The remaining notes are on the crystal's structure and ground state.", "The magnetic order is undecided, since the lowest states are too close to rank with confidence.", "The gap depends on the order: in r²SCAN+U and on the same k-points, another state, with opposed spins and no net moment, has a gap that is 0.33 eV wider."]}, "run_times": {"this_property": ["HSE06 single point with band energies, 2 runs (22 atoms, 3×3×3 k-mesh, spin-polarised): 49 s (bands at 6 k-points) and 52 s (bands at 4 k-points) on 16 vCPUs (AMD EPYC)."]}}